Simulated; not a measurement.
{"property": "capture of carriers at a defect's level", "host": "α-Al₂O₃", "formula": "Al2O3", "space_group": "R-3c", "defect": "Si on a site of Al next to a vacancy of Al", "symbol": "Si_Al–v_Al", "level": "(+1/0)", "series": ["Capture at the levels of Si_Al–v_Al in α-Al₂O₃", "Capture at the (+1/0) level of Si_Al in α-Al₂O₃, alone and with a neighbouring defect", "Capture at the (+1/0) level of v_Al in α-Al₂O₃, alone and with a neighbouring defect"], "method": "Every value is calculated by DFT, and not measured, in our plane-wave PAW DFT code. Each is under its method's name: the screened hybrid HSE06; DD-r²SCAN, which is r²SCAN with a share of 1/ε∞ = 0.322 of unscreened exact exchange; the middle-range hybrid HISS; or plain r²SCAN, whose gap is too narrow. The cell has 190 sites, on r²SCAN's lattice, with one mean-value k-point and smooth cutoffs centred on 510 eV (HSE06 and HISS) and 540 eV (DD-r²SCAN and r²SCAN). Each charge's start came from a search of many sites, shapes and spins in r²SCAN and HSE06, on an earlier build. HSE06 relaxed those starts. To find two states that a downhill path joins, one charge's structure is then given the other charge and relaxed. Each method relaxed both states at those spins, and followed each along the line through the minima, with closed shells kept unpolarised. Lower electronic states were searched for at both minima's structures, and not at the other points. The points take a looser SCF tolerance than the default, which moved a test's energy by under 0.2 meV. Where the carrier leaves its orbital on the defect, the difference of the two curves is extended as a straight line. Levels have Kumagai and Oba's correction (Phys. Rev. B 89, 195205), and count from that method's own band edges. The ions beyond the cell are added, as a second vibration that a point charge displaces, to the relaxation energies, Huang–Rhys factors, light, barriers and cross-sections. Cross-sections follow Alkauskas, Yan and Van de Walle (Phys. Rev. B 90, 075202), on each method's anharmonic curves. All take HSE06's electron–phonon coupling with the bands within 26 meV of the edge, uncorrected for the cell's charge, and a point charge's Sommerfeld factor at HSE06's harmonic mean mass. That analysis is by our own code. There is no spin–orbit coupling, dispersion term, vibrational entropy or narrowing of the gap by vibrations.", "lab_check": {"result": "This kind missed most of the marks that were set before it was compared with measurements. Only its levels passed. The figures are HSE06's, mostly for Si, Ge and GaN, and no gate oxide or silicon nitride was checked.", "levels": "Passed in HSE06 and DD-r²SCAN, and missed in the other two. 55 of 57 were found, and missed by 0.13 eV on average (10% of the gap), and by up to 0.67. DD-r²SCAN's missed by 0.13, HISS's by 0.18 and r²SCAN's by 0.28. Differences within a host missed by 0.14 eV, which is 90% of their mean size, though those over 0.2 eV had the right sign in 93% of pairs. The only three in oxides (Ga₂O₃ and ZnO) were all about 0.4 eV too shallow (34 to 71% of their depth). HSE06's gaps of GaN and AlN are 8% too narrow, and the other hybrids' 5 to 16% too wide. Oxides' gaps may be further off.", "relaxation_energies": "Missed. 20 were too large by 0.17 eV on average (53% of the measured mean), as an offset and not a factor, and the other hybrids' were larger still. In GaN about 0.07 eV of that comes from how the measured ones are defined. Changes within a host were good to 28%, and those over 0.1 eV had the right sign in 96% of pairs. Ten phonon energies were 37% too low, largely as they leave out the ions beyond the cell.", "light": "Missed. All 16 energies were too low, by 0.45 eV on average (17%; DD-r²SCAN's missed by 12% and HISS's by 11%) and by up to 1.3 in ZnO, though changes over 0.2 eV within a host all had the right sign. Ten widths in GaN were within 11% on average, but their order was unreliable.", "cross_sections": "Missed badly. 30 of 44 got a value. The 16 that release under three times their relaxation energy were off by a median factor of 10, and by up to 10⁵. The other 14 were off by a median factor of about 6,000, and by up to 10¹⁰ or more, nearly all too low, as were all 7 at attractive centres.", "barriers": "Missed. The cross-sections' own had a value for only 11, which missed by 0.02 eV on average, or as much as their size. Of the 16 classical barriers on the curves, 8 were under 0.1 eV, and the rest were 0.12 to 2.3 eV. So a high barrier or a small cross-section here doesn't show that the real capture is slow."}, "known_error": "A random sample, of 69 levels of 25 defects, was repeated in HSE06 in a cell about twice as large, at one k-point. In gaps over 2 eV the levels moved by 0.3% of the gap on average, the relaxation energies by 1.5% of their mean and the barriers by 5% of theirs. In narrower gaps those were 1.3%, 7% and 27%, the last mostly in a few cases. Cross-sections typically moved under twofold, but at worst by over 10⁵ (in Ge). By the later, fuller set of those repeats, about one in nine distances between the minima, and one in seven Huang–Rhys factors, moved by 10% or more. Searching 26 crossings in all coordinates changed their barriers by about 20% of their mean, and lowered 5 by over 0.1 eV. In a small cell, VASP's HSE06 repeated 172 sums of the two relaxation energies to 0.3% of their mean in the wider gaps, and to 0.5% in the narrower. In one more it ended in another electronic state, and was 55% higher. A barrier that rests on an extended curve is rough. Searching 61 defects again, with three times the random moves, found a lower state at 7 of their 183 stable charges (4%).", "definitions": "Q is the mass-weighted distance along the straight line from the higher charge's minimum (x = 0) to the lower's (x = 1). A charge's relaxation energy is its energy at the other's structure above its own minimum. Its phonon energy is from the cell's curvature along Q about that minimum, and its Huang–Rhys factor counts the phonons in its relaxation. A barrier on the curves is the least classical energy at which the two states meet, with the carrier at its band's edge. Tunnelling or a crossing off the line can make a real activation energy far lower, and a repulsive centre's field adds to it. Marcus's is (released − λ)²/4λ, for the mean relaxation energy λ, where the two are within twofold. A capture is inverted if it releases more than the final charge's relaxation energy. Light's energies are vertical ones, between the level and that band's edge. They're given where they lie in the gap and both charges keep the carrier on the defect, and don't show that it glows. A width is at half height, for a Gaussian. It takes one vibration along the line for all those in the cell, and so is narrower than they would give wherever soft and stiff ones both take part. A cross-section is for direct capture by many phonons alone, into one final structure, and is the coefficient over √(3kT/m), with the density-of-states mass. It leaves out capture through excited or hydrogen-like states, other vibrations, Auger capture and light, so a real one can be far larger. The carrier is taken to be in its band, though many oxides trap holes by themselves. A host's atom between the sites, with an empty site beside it, has sometimes just swung aside by about 1 Å, with its bonds whole. A small v is a vacancy.", "notes_with_values_in_HSE06_unless_they_name_another_method": ["Some of these results are doubtful; see the notes after them."], "band_gap_eV": {"HSE06": 8.11, "DD-r²SCAN": 10.15, "HISS": 9.45, "r²SCAN": 7.15}, "level_above_valence_band_eV": {"HSE06": 1.19, "DD-r²SCAN": 2.28, "HISS": 1.74, "r²SCAN": 0.39}, "distance_between_the_minima_u½Å": {"HSE06": 1.49, "DD-r²SCAN": 1.57, "HISS": 1.57, "r²SCAN": 0.93}, "longest_move_of_an_atom_Å": {"HSE06": 0.14, "DD-r²SCAN": 0.16, "HISS": 0.16, "r²SCAN": 0.07}, "part_of_each_relaxation_energy_from_ions_beyond_the_cell_eV": 0.39, "states": [{"charge": 1, "net_spin_μB": 3, "structure_in_HSE06": "One Si lies on a 6-fold site of Al, with 6 O at 1.77 to 1.87 Å. A 6-fold site of Al is empty, 2.45 Å from the Si.", "relaxation_energy_eV": {"HSE06": 1.25, "DD-r²SCAN": 1.59, "HISS": 1.59, "r²SCAN": 0.64}, "phonon_energy_meV": {"HSE06": 61, "DD-r²SCAN": 65, "HISS": 65, "r²SCAN": 51}, "Huang_Rhys_factor": {"HSE06": 18.0, "DD-r²SCAN": 22.0, "HISS": 22.0, "r²SCAN": 8.4}}, {"charge": 0, "net_spin_μB": 2, "structure_in_HSE06": "One Si lies on a 6-fold site of Al, with 6 O at 1.75 to 1.88 Å. A 6-fold site of Al is empty, 2.45 Å from the Si.", "relaxation_energy_eV": {"HSE06": 1.06, "DD-r²SCAN": 1.5, "HISS": 1.49, "r²SCAN": 0.73}, "phonon_energy_meV": {"HSE06": 61, "DD-r²SCAN": 67, "HISS": 67, "r²SCAN": 56}, "Huang_Rhys_factor": {"HSE06": 14.0, "DD-r²SCAN": 20.0, "HISS": 20.0, "r²SCAN": 9.7}}], "electron_capture": {"reaction": "Si_Al–v_Al(+1) + e⁻ → Si_Al–v_Al(0)", "centre": "attractive", "energy_released_eV": {"HSE06": 6.92, "DD-r²SCAN": 7.87, "HISS": 7.71, "r²SCAN": 6.76}, "barrier_rests_on_an_extended_curve_in": "DD-r²SCAN and HISS", "barrier_on_the_curves_eV": {"HSE06": "not found, as the level stops moving", "DD-r²SCAN": "over 2.5", "HISS": "over 2.5", "r²SCAN": "over 2.5"}, "Marcus's_barrier_eV": {"HSE06": "over 2.5", "DD-r²SCAN": "over 2.5", "HISS": "over 2.5", "r²SCAN": "over 2.5"}, "emitted_light_eV": {"HSE06": 5.86, "DD-r²SCAN": 6.37, "HISS": 6.22, "r²SCAN": 6.03}, "its_width_at_0_K_eV": {"HSE06": 0.56, "r²SCAN": 0.6}, "absorbed_light_that_frees_the_carrier_eV": {"DD-r²SCAN": 9.47, "HISS": 9.3}, "doubts_on_the_cross_section": "An attractive centre often captures much faster through its hydrogen-like states.", "direct_multiphonon_cross_section_at_300_K_cm²": {"DD-r²SCAN": "under 1e-24", "HISS": "under 1e-24", "r²SCAN": "under 1e-24"}, "in_HSE06": {"coupling_eV_per_u½Å": 0.019, "coupling_taken_at": "Si_Al–v_Al(0)", "Sommerfeld_factor_at_300_K": 10.0}}, "hole_capture": {"reaction": "Si_Al–v_Al(0) + h⁺ → Si_Al–v_Al(+1)", "centre": "neutral", "energy_released_eV": {"HSE06": 1.19, "DD-r²SCAN": 2.28, "HISS": 1.74, "r²SCAN": 0.39}, "barrier_rests_on_an_extended_curve_in": "DD-r²SCAN and HISS", "barrier_on_the_curves_eV": {"HSE06": 0.0, "DD-r²SCAN": 0.08, "HISS": 0.0, "r²SCAN": 0.03}, "Marcus's_barrier_eV": {"HSE06": 0.0, "DD-r²SCAN": 0.09, "HISS": 0.01, "r²SCAN": 0.03}, "emitted_light_eV": {"DD-r²SCAN": 0.68, "HISS": 0.14}, "absorbed_light_that_frees_the_carrier_eV": {"HSE06": 2.25, "DD-r²SCAN": 3.78, "HISS": 3.23, "r²SCAN": 1.12}, "direct_multiphonon_cross_section_at_300_K_cm²": {"HSE06": 8.7e-15, "DD-r²SCAN": 1.8e-15, "HISS": 7.9e-15, "r²SCAN": 2.3e-15}, "its_range_among_the_hybrids_in_decades": 0.7, "in_HSE06": {"coupling_eV_per_u½Å": 0.039, "coupling_taken_at": "Si_Al–v_Al(+1)", "Sommerfeld_factor_at_300_K": 1.0, "coefficient_at_300_K_cm³_per_s": 6.9e-08, "cross_section_cm²": {"150 K": 1.3e-14, "450 K": 6.6e-15}, "its_activation_energy_near_300_K_eV": -0.02}}, "agreement_between_methods": {"the_level_lies": {"in the gap's lower half": "HSE06, DD-r²SCAN, HISS and r²SCAN"}, "the_lower_barrier_on_the_curves_is": {"the hole's": "DD-r²SCAN, HISS and r²SCAN"}, "the_electron's_capture_is": {"inverted": "HSE06, DD-r²SCAN, HISS and r²SCAN"}, "the_hole's_capture_is": {"not inverted": "HSE06 and r²SCAN", "inverted": "DD-r²SCAN and HISS"}, "range_of_λ_among_the_hybrids_as_percent_of_its_mean": 28}, "atoms_in_HSE06": {"orbital_that_takes_the_carrier": "By Löwdin's projections at x = 0.5 and one k-point, which can make like atoms differ, it has 52% on O9 (mostly p), 11% on O10 (mostly p), 7% on O8 (mostly p) and 6% on O7 (mostly p), and 5% on the half of the atoms that is furthest from the defect.", "bonds_and_near_distances_that_change_most_Å_from_+1_to_0": ["O9–O8 3.253 → 3.110", "Al2–O12 1.895 → 2.018", "Al1–O11 1.860 → 1.973", "O9–O7 3.253 → 3.147", "O9–Al1 1.937 → 1.836", "Al2–O9 1.869 → 1.772", "O10–Al4 1.912 → 1.818", "O9–Al3 1.933 → 1.854", "O9–O2 4.070 → 3.991"], "shortest_distances_between_a_vacancy's_neighbours_Å": ["O–O 2.54 → 2.54 (2.53 in the perfect crystal)", "O–O 2.54 → 2.54 (2.53 in the perfect crystal)", "O–O 2.54 → 2.55 (2.53 in the perfect crystal)", "O–O 2.83 → 2.82 (2.62 in the perfect crystal)", "O–O 2.83 → 2.84 (2.62 in the perfect crystal)", "O–O 2.83 → 2.85 (2.62 in the perfect crystal)"], "columns": "atom | place at x = 0, in Å from the defect's middle | move to x = 1, in Å | moments at x = 0 and 1, in μB | Bader charges likewise", "nearest_atoms": ["Si1 | 0.00 0.00 -1.22 | 0.00 0.00 0.00 | 0.00 0.00 | 3.31 3.31", "O1 | 0.74 1.27 -0.24 | 0.00 -0.01 -0.02 | 0.01 0.00 | -1.69 -1.69", "O2 | 0.73 -1.27 -0.24 | 0.00 -0.01 -0.01 | 0.01 0.01 | -1.69 -1.69", "O3 | -1.47 0.01 -0.24 | -0.01 -0.01 -0.03 | 0.01 0.00 | -1.69 -1.69", "O4 | -0.86 1.31 -2.24 | -0.01 0.00 -0.01 | 0.00 0.00 | -1.70 -1.70", "O5 | 1.57 0.09 -2.24 | 0.00 0.00 -0.01 | 0.00 0.00 | -1.70 -1.70", "O6 | -0.70 -1.40 -2.24 | 0.00 -0.01 -0.01 | 0.00 0.00 | -1.70 -1.70", "O7 | -1.04 -1.56 2.08 | 0.01 0.01 0.00 | 0.73 0.73 | -1.05 -1.05", "O8 | 1.87 -0.12 2.08 | -0.02 0.01 0.00 | 0.73 0.73 | -1.05 -1.05", "O9 | -0.83 1.68 2.08 | 0.08 -0.10 0.03 | 0.73 0.05 | -1.05 -1.66", "Al1 | 0.04 2.67 0.66 | -0.05 -0.10 0.09 | 0.01 0.00 | 2.59 2.59", "Al2 | -2.46 1.37 2.95 | 0.12 0.00 -0.08 | 0.01 0.00 | 2.59 2.59", "Al3 | 0.01 2.78 3.44 | -0.05 -0.03 -0.07 | 0.01 0.00 | 2.59 2.58", "O10 | -0.74 3.96 2.07 | 0.01 0.09 0.01 | 0.14 0.01 | -1.61 -1.72", "O11 | 0.93 4.11 -0.11 | -0.01 -0.02 0.01 | 0.00 0.00 | -1.72 -1.72", "O12 | -3.85 1.38 4.24 | 0.01 -0.01 -0.01 | 0.00 0.00 | -1.73 -1.72", "Al4 | 0.00 5.50 2.92 | -0.01 0.00 -0.01 | 0.01 0.00 | 2.59 2.59"]}, "curves_in_HSE06": {"columns": "x | Q in u½Å | the cell's energy in eV above its own minimum, of Si_Al–v_Al(+1) | of Si_Al–v_Al(0). Brackets mark a point that the curve leaves out, as one charge's electrons are changing their state there or before it, and a dash one that wasn't obtained.", "points": ["-1.57 | -2.34 | 2.607 | (3.870)", "-1.16 | -1.73 | 1.406 | (2.559)", "-0.77 | -1.14 | 0.606 | 1.648", "-0.38 | -0.57 | 0.146 | 1.054", "0.00 | 0.00 | 0.000 | 0.662", "0.25 | 0.37 | 0.061 | 0.431", "0.50 | 0.74 | 0.238 | 0.218", "0.75 | 1.12 | 0.517 | 0.059", "1.00 | 1.49 | 0.858 | 0.000", "1.39 | 2.07 | (1.348) | 0.160", "1.75 | 2.61 | – | 0.608", "2.13 | 3.17 | – | 1.405", "2.52 | 3.76 | – | 2.605"]}, "host_crystal": {"primitive_cell_Å": ["-4.7596 0.0000 0.0000", "2.3798 -4.1219 0.0000", "-2.3798 1.3740 4.3321"], "supercell_matrix": [[-2, -3, -1], [0, 2, -1], [3, 0, -1]], "nearest_image_Å": 12.7, "means_over_directions_in_r²SCAN": {"optical_permittivity": 3.1, "static_permittivity": 10.1, "mean_longitudinal_optical_phonon_meV": 108}, "masses_of_one_band_and_valley_in_HSE06": {"electron": {"density_of_states": 0.38, "harmonic_mean": 0.38}, "hole": {"density_of_states": 2.1, "harmonic_mean": 0.9}}}, "notes_on_the_results": {"notes_with_values_in_HSE06_unless_they_name_another_method": ["In the search for starts Si_Al–v_Al(+1) had another spin within 0.1 eV, so its spin is undecided.", "In HSE06 the level stops moving along the line before it reaches the conduction band. An excited state, which an extended curve may follow, or other motions could still take it there, so this doesn't show that electrons are captured slowly.", "In HSE06 the carrier moves to other atoms on the way to the conduction band, and the curves follow it. Its first orbital might still reach the band.", "In DD-r²SCAN and HISS the carrier changes its orbital on the defect between the minima. The curves keep to one orbital, so barriers beyond that change are less sure."]}, "run_times": ["HSE06 relaxation and search for lower electronic states in our DFT code, 3 runs (189 atoms): 21 to 29 s each on one H100.", "HSE06 in our DFT code: both charges' relaxations, the points of both curves, and the searches for lower electronic states (189 atoms): 191 s on one H100.", "HSE06 relaxation of the perfect supercell, and band edges in the primitive cell, in our DFT code (190 atoms): 22 s on one H200.", "HSE06 electron–phonon couplings with the band edges in our DFT code (189 atoms): 137 s on one H100.", "DD-r²SCAN in our DFT code: both charges' relaxations, the points of both curves, and the searches for lower electronic states (189 atoms): 279 s on one H100.", "DD-r²SCAN relaxation of the perfect supercell, and band edges in the primitive cell, in our DFT code (190 atoms): 14 s on one H200.", "HISS in our DFT code: both charges' relaxations, the points of both curves, and the searches for lower electronic states (189 atoms): 254 s on one H100.", "HISS relaxation of the perfect supercell, and band edges in the primitive cell, in our DFT code (190 atoms): 28 s on one H200.", "r²SCAN in our DFT code: both charges' relaxations, the points of both curves, and the searches for lower electronic states (189 atoms): 786 s on 32 vCPUs (Intel Xeon 6975P-C).", "r²SCAN relaxation of the perfect supercell, and band edges in the primitive cell, in our DFT code (190 atoms): 12 s on 32 vCPUs (AMD EPYC)."]}